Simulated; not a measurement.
{"formula": "Mn4Ni15Ge", "space_group": "P4/mmm", "property": "magnetocrystalline anisotropy and orbital moments", "method": {"name": "r²SCAN with spin–orbit coupling, in the projected form, by second variation, summed by tetrahedra", "program": "dft", "known_error": "On 20 ferromagnetic metals in our tests, given their measured structures and orders, it had the measured easy direction for 16 and the anisotropy constant within a factor of two for 10, but another order can reverse its sign. r²SCAN has no unique form for spins that can tilt. On 60 random magnets with small cells, in the DFT code but with smearing, older PAW data and coarser k-meshes, the spin–orbit part in its multicollinear form, which we trust less, differed from the projected form's by a median of 21%, and had the other sign for 6. In the projected form, second variation came within 10% of self-consistent runs for 56 of the 58 of those that had both."}, "notes": ["The anisotropy is for 0 K, and includes the dipolar energy. We haven't tested the orbital moments against measurements.", "An element's sites are numbered as they come in the structure.", "The remaining notes are on the crystal's structure and ground state.", "r²SCAN can give a metal moments that are too large, or that the real one lacks, and can choose the wrong order."], "caution": "Some of these results are doubtful; see the notes after them.", "values": {"anisotropy_constant_MJ_per_m3": -0.014, "anisotropy_energy_meV_per_magnetic_atom": -0.0011, "easy_plane_at_right_angles_to": "c", "direction_is_clear_of_the_k_point_error": false, "spin_magnetisation_T": 1.22, "orbital_moments_μB": {"spins along c": {"Mn1": 0.013, "Mn2": 0.012, "Ni1": 0.013, "Ni2": 0.037, "Ni3": 0.036, "Ni4": 0.037, "Ni5": 0.029, "Ni6": 0.038}, "spins along a": {"Mn1": 0.014, "Mn2": 0.012, "Ni1": 0.021, "Ni2": 0.037, "Ni3": 0.038, "Ni4": 0.039, "Ni5": 0.023, "Ni6": 0.037}}}, "structure": {"cell": {"a": 3.55, "c": 17.702}, "sites": [["Mn", "2g", 0, 0, 0.1999], ["Mn", "2g", 0, 0, 0.3998], ["Ni", "1c", 0.5, 0.5, 0], ["Ni", "2e", 0, 0.5, 0.5], ["Ni", "2h", 0.5, 0.5, 0.1984], ["Ni", "2h", 0.5, 0.5, 0.3997], ["Ni", "4i", 0, 0.5, 0.0987], ["Ni", "4i", 0, 0.5, 0.2995], ["Ge", "1a", 0, 0, 0]], "relaxed_in": "r²SCAN", "starting_structure": "a calculated one from the Alexandria database"}, "ground_state": {"method": "r²SCAN", "program": "dft", "energy_above_hull_meV_per_atom": 3, "magnetic_order": "ferromagnetic"}, "notes_on_the_results": {"notes": ["Spin–orbit coupling is added to the collinear state by second variation. In r²SCAN the spin moments within atomic spheres are Mn1 3.56, Mn2 3.54, Ni1 0.38, Ni2 0.74, Ni3 0.75, Ni4 0.76, Ni5 0.52, Ni6 0.76 μB. The magnetic atoms are taken to be those of Mn1, Mn2, Ni2, Ni3, Ni4, Ni5 and Ni6.", "The spins come out lying in the plane at right angles to c. Along c they cost 0.0011 meV per magnetic atom more, so K = −0.0137 MJ/m³, to within about 0.0075 from the k-points and how they are summed. K is too near its error, so which direction is easier isn't settled.", "In meV per magnetic atom, the energy along a less that along c is made of +0.0061 from spin–orbit coupling in second variation with smearing, −0.0002 from removing the smearing and −0.0070 from the dipolar fields between the atoms (without a sample's shape). Half the change in each element's spin–orbit energy is Mn +0.0004, Ni +0.0054, Ge +0.0004. That splits what two elements cause together equally between them, and would add up to the first part if second order were exact.", "Orbital moments are means over a site's atoms, projected on orthogonalised (Löwdin) atomic orbitals, in second variation, and positive where parallel to the atom's spin.", "The anisotropy field 2|K|/M would be 0.0284 T, but no field, magnetic hardness or energy product is given as a value, since K's sign isn't settled.", "The dipolar part is summed over the spin density of the run without spin–orbit coupling. It leaves out each atom's field on itself, taking an atom to be all the points that lie nearest to it.", "In its projected form, r²SCAN sees the spin density only along the direction that is being tested, so a tilt of the spins away from that direction has no exchange field.", "The finest k-mesh has 2,904 points. The directions' energies are summed on it by tetrahedra, which have no smearing but converge more slowly with the k-mesh. The density, the spin and orbital moments and the elements' shares have a Gaussian smearing of 0.1 eV. The PAW data and the cutoff, of 528 eV, are the defaults of the DFT code."]}, "run_times": {"this_property": ["r²SCAN single point (20 atoms, 363 k-points, spin-polarised): 2.0 min on 8 vCPUs (Intel Xeon).", "NumPy and SciPy, dipolar sum over the spin density: 26 s on 8 vCPUs (Intel Xeon).", "r²SCAN single point with force-theorem magnetic anisotropy, continued from the converged state (20 atoms, 363 k-points, 2,904-point k-mesh for the non-self-consistent bands, spin-polarised): 47 min on 8 vCPUs (Intel Xeon).", "Together these used 6.5 vCPU-hours."]}}